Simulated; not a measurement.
{"formula": "RbTl2Cu2Br7", "space_group": "R32", "property": "magnetic ground state among collinear orders", "method": {"name": "r²SCAN+rVV10", "program": "dft", "known_error": "On oxides and halides that come out as metals without a U in our tests, it told rightly whether a magnet has a net moment or is an antiferromagnet in 25 of 44, and gave moments to 32 of 38 that have no magnetic order. Its competing phases and elements may have used any of our builds. Put on one zero, their energies agreed within 0.13 meV per atom in nine of ten, but about one magnetic run in fifty ended in another state."}, "notes": ["The moments are spins alone, and a site's is that within a sphere whose radius is about 0.4 of its atom's shortest bond.", "A label such as Br1 counts that element's sites, in the structure's order.", "The values with spin–orbit coupling rest on a further run, with no atom moved and the spins started along c. All the others leave it out.", "r²SCAN binds monovalent Cu in halides too weakly against divalent Cu and the metal, by 0.3 to 0.5 eV for each Cu atom in our tests against measurement. So it makes the real CuCl, CuBr and CuI unstable, and halides with less Cu too stable.", "Without a U, r²SCAN+rVV10 can turn an insulating oxide or halide with moments into a metal.", "r²SCAN+rVV10 can give a metal moments that are too large, or that the real one lacks, and can choose the wrong order."], "caution": "Some of these results are doubtful; see the notes after them.", "values": {"magnetic_order": "ferromagnetic", "kind_of_order_is_decided_in_this_method": false, "net_moment_μB_per_formula_unit": 2.0, "magnetisation_T": 0.056, "site_moments_μB": {"Cu": 0.46, "Br1": 0.16, "Br2": 0.09}, "spin_polarisation_at_fermi_level_percent": -95, "whole_band_gap_of_the_insulating_spin_eV": 2.81, "with_spin_orbit": {"sizes_of_spin_moments_μB": {"Cu": 0.45, "Br": 0.1}, "net_spin_moment_μB_per_formula_unit": 1.94}, "without_it_on_the_same_k_points": {"sizes_of_spin_moments_μB": {"Cu": 0.46, "Br": 0.1}, "net_spin_moment_μB_per_formula_unit": 2.0}, "list_of_orders": [{"order": "parallel spins", "energy_meV_per_magnetic_atom": 0}, {"order": "spins opposed in none of the Cu–Cu pairs at 4.88 Å, none at 6.73 Å and all at 6.89 Å", "energy_meV_per_magnetic_atom": 0.0}, {"order": "spins opposed in none of the Cu–Cu pairs at 4.88 Å, 2/3 at 6.73 Å and 2/3 at 6.89 Å", "energy_meV_per_magnetic_atom": 11.8}, {"order": "spins opposed in none of the Cu–Cu pairs at 4.88 Å, 2/3 at 6.73 Å and 1/3 at 6.89 Å", "energy_meV_per_magnetic_atom": 13.7}, {"order": "spins opposed in all of the Cu–Cu pairs at 4.88 Å, none at 6.73 Å and all at 6.89 Å (0.3 μB on Cu)", "energy_meV_per_magnetic_atom": 100}]}, "structure": {"cell": {"a": 6.73, "c": 31.727}, "sites": [["Rb", "3a", 0, 0, 0], ["Tl", "6c", 0, 0, 0.1808], ["Cu", "6c", 0, 0, 0.4231], ["Br", "3b", 0, 0, 0.5], ["Br", "18f", -0.0164, 0.3252, 0.0796]], "relaxed_in": "r²SCAN+rVV10", "starting_structure": "a calculated one from the Alexandria database"}, "ground_state": {"method": "r²SCAN+rVV10", "program": "dft", "energy_above_hull_meV_per_atom": 131}, "notes_on_the_results": {"notes": ["By their coarse meshes of k-points, the list's energies can be several meV off.", "The polarisation is averaged over about 0.1 eV, and is negative since it favours the minority spin.", "The crystal's relaxation moved far from the starting structure.", "The magnetic order is undecided, since the lowest states are too close to rank with confidence. One of them has opposed spins and no net moment, and the values are for another. The pairs that Br bridges at over 140° are Cu–Br–Cu at 4.88 Å (180°).", "This is the lowest state found from 16 collinear starts. The list's distances and energies, per Cu, are from rougher runs with fewer k-points, on the structure relaxed from parallel spins. With the full k-points, and relaxed only where that promised a gain, the best other state lies within 0.1 meV per Cu of it. The list leaves out further states, from +100 up.", "It is a half-metal, with its gap in the majority spin. The polarisation's average reaches an edge of that gap, so the polarisation isn't a half-metal's 100% in the other spin, and the crystal may only be near one."]}}